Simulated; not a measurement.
{"formula": "Ag2Ti4O9", "space_group": "C2/m", "property": "point defect", "of": {"defect": "N on O's site", "site": ["O", "4i", 0.3881, 0, 0.5509]}, "method": {"name": "r²SCAN supercell at one k-point, searched from several starting structures in PBEsol, corrected for its size, and set against HSE06's band edges", "program": "VASP 6.6.1, with our DFT code for the band edges and the permittivity, and pydefect 0.10.1 for the correction", "known_error": "Twenty-four acceptors' levels were 0.26 eV from measured ones on average, and mostly too deep; formation energies were 0.5 eV off for Schottky and Frenkel pairs, nearly all in halides, and a like calculation of neutral oxygen vacancies was 0.8 eV off."}, "notes": ["Only the nearest neighbours are listed, so longer bonds may be left out. In such a compound of Ti, HSE06's gap may be too wide as well as too narrow, and the levels' depths err with it. The edges' error also passes into the formation energies of charged states, and of those with a shallow or localised carrier.", "The remaining notes are on the crystal's structure and ground state.", "r²SCAN puts Cu's and Ag's filled d levels too high, so such a compound's gap is typically 0.8 to 1.5 eV too narrow, and can close."], "caution": "Some of these results are doubtful; see the notes after them.", "structure": {"cell": {"a": 17.57, "b": 3.721, "c": 12.132, "beta": 110.14}, "sites": [["Ag", "4i", 0.0187, 0, 0.3801], ["Ag", "4i", 0.0597, 0, 0.1585], ["Ti", "4i", 0.2564, 0, 0.8363], ["Ti", "4i", 0.3017, 0, 0.6086], ["Ti", "4i", 0.3454, 0, 0.3821], ["Ti", "4i", 0.3853, 0, 0.1445], ["O", "4i", 0.1439, 0, 0.8436], ["O", "4i", 0.1873, 0, 0.6332], ["O", "4i", 0.229, 0, 0.4209], ["O", "4i", 0.2709, 0, 0.2057], ["O", "4i", 0.3188, 0, 0.9817], ["O", "4i", 0.3437, 0, 0.7665], ["O", "4i", 0.3881, 0, 0.5509], ["O", "4i", 0.4306, 0, 0.3354], ["O", "4i", 0.4813, 0, 0.1366]], "relaxed_in": "r²SCAN", "starting_structure": "a calculated one from the Materials Cloud three-dimensional crystals database, as copied in the data set Massive Atomic Diversity"}, "values": {"host_band_gap_eV": 3.17, "stable_charges": [-1], "further_charges_may_be_stable": true, "transition_levels": [], "formation_energy_with_fermi_level_at_valence_band_top_eV": {"-1": 5.7}, "formation_energy_with_fermi_level_in_mid_gap_eV": 4.12, "growth_for_these_energies": {"chemical_potentials_from_elements_at_0_K_eV": {"N": -1.03, "O": -0.3}, "in_equilibrium_with": ["the phases into which the crystal would decompose, in its place", "N₂ gas at 1000 K and 1 bar", "solid TiO₂ from the Materials Project", "solid Ag₃O from the Materials Project"]}}, "ground_state": {"method": "r²SCAN", "program": "our DFT code", "energy_above_hull_meV_per_atom": 20, "magnetic_order": "none"}, "notes_on_the_results": {"notes": ["Charges from +1 to −1 were calculated, in a supercell of 90 atoms whose images lie 10.4 Å apart. There, at one mean-value k-point, away from Γ, VASP relaxed nine defect structures with PBEsol, and then, with r²SCAN, the best at each charge that the defect held. A relaxation stops, often at its first step in the second functional, once it is predicted to gain under 4 meV more in the first or 8 meV in the second, and that gain is counted. One that runs out of steps may have up to 50 meV left. The size correction (after Kumagai and Oba) uses a static permittivity of 14 to 24 by axis. Of three sites it is on the one that is lowest at a charge of −1, by 0.31 and 0.64 eV in PBEsol. Its other charges were started only there, and on another site its levels may differ. Of the nine sites that O has, only three were calculated.", "Aligned by the mean electrostatic potential, HSE06's valence-band top lies 0.68 eV below r²SCAN's, and its conduction-band bottom 0.56 eV above r²SCAN's, whose gap is 1.93 eV with the supercell's settings. Unless it is said below, a deep level stays put while those edges move, so its depth changes by that edge's shift.", "It isn't known whether the defect can turn positive.", "At a charge of −1, it has 2 Ti at 1.87 to 1.90 Å and 2 Ag at 2.24 Å, where O had 2 Ti at 1.88 to 1.92 Å and 2 Ag at 2.43 Å. At a charge of 0 the defect has the localised hole. 49% of its orbital is on one Ag, with 9% on one N and 6% on one O nearby. The Ag's bond to N, of 2.24 Å, shortens by 0.07 Å, and its 3 bonds to O, of 2.38 to 2.47 Å, shorten by between 0.11 and 0.19 Å.", "By these energies the crystal can't form from O₂ at 1000 K and 1 bar (−1.10 eV for O), so, of the growths that its competing phases allow, the one that needs the least of that gas is taken, whether or not it is the best. These energies put the crystal 20 meV per atom above its competing phases of other formulas, which is within the functional's error, so it is taken as level with them, which narrows the chemical potentials' range or fixes them.", "The following capture's numbers are only for information, and aren't settled, since the energy of one of its two charges isn't. At a charge of 0 the defect can capture an electron from the conduction-band bottom, which frees 2.74 eV. The atoms then move, by 2.4 amu^½ Å in mass-weighted distance, and give 0.59 eV to phonons, so the emission peaks at 2.15 eV. Of that relaxation, 0.23 eV is the correction for the cell's size, mostly for the ions' polarisation beyond it. The motion and its forces are only those within the cell. By the forces that set off that motion, the phonons' mean energy is 64 meV, and so the Huang–Rhys factor is 9.2. That makes the band 0.46 eV wide at half its height in the cold, and 0.50 eV at 300 K. The two states' parabolas cross 2.0 eV up, which is the classical barrier to capture without light. Any error in HSE06's gap passes into these energies.", "A hole traps itself beside it by 0.43 eV, and in the perfect crystal by 0.45 eV, so the defect hardly binds it, and the energy and levels at a charge of 0 aren't counted.", "These numbers aren't settled, and are only for information. With the Fermi level at the valence-band top, the formation energy came out at 6.59 eV at a charge of +1 and 5.27 eV at 0. A localised carrier's energy is from an orbital of the distorted cell without it, and moves with its band edge from r²SCAN to HSE06. Counted from the valence-band top, the runs put the level (0/−1) at 0.43 eV."]}, "run_times": {"this_property": ["Our DFT code, r²SCAN single point (30 atoms, 36 k-points): 19 s on 4 vCPUs (Intel Xeon).", "Our DFT code, HSE06 single point with band energies (30 atoms, 36 k-points, bands at 2 k-points): 6.9 min on 16 vCPUs (Intel Xeon).", "Our DFT code, r²SCAN single point with band energies (30 atoms, 60 k-points, bands at 4 k-points): 11 s on 16 vCPUs (Intel Xeon).", "Our DFT code, r²SCAN DFPT Γ-point phonons, permittivity and Born charges with their ground state (30 atoms, 60 k-points, 80-point k-mesh for the field's response in a reduced basis): 2.3 h on 16 vCPUs (AMD EPYC).", "pydefect, finite-size charge corrections, 13 runs: 2 to 3 s each on 4 vCPUs (Intel Xeon), summing to 30 s.", "Its runs, timed or not, include those on the perfect crystal, and any on an element, but not those behind its hull of competing phases."]}}